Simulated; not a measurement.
{"formula": "Ca4V2O9", "space_group": "P-3c1", "property": "Seebeck coefficient against doping and temperature", "of": {"carriers": "electrons"}, "method": {"name": "Boltzmann equation at a constant relaxation time, on r²SCAN's bands with spin–orbit coupling", "program": "The DFT code and BoltzTraP2 26.3.1", "known_error": "In our only tests with gaps over 1 eV in r²SCAN, on three oxides and TiCoSb, whose gaps reach 2.2 eV, it fell short of all 14 measured coefficients, typically by a third. Our checks add no k-points between the lines that a note describes, so a value can occasionally be off by several times what they show, above all where many bands cross near an edge, as in a supercell."}, "notes": ["Each mass is that of one parabolic band with as many electrons and the same conductivity or Seebeck coefficient.", "The values without an axis are for grains of all orientations side by side.", "While one sign of carrier conducts, the coefficient depends on how the relaxation time changes with energy, and not on its length. The second set of values has scattering in proportion to the density of states, which in doped crystals missed measurements by more, nearly always falling short, and sometimes had the wrong sign.", "Doping only moves the Fermi level in the static crystal's bands, which is crude at 10²¹ per cm³. Phonon drag and polarons are left out, and whether the crystal can be so doped or so heated isn't calculated.", "The remaining notes are on the crystal's structure and ground state.", "In our tests on thirteen oxides of pentavalent V, the gap in r²SCAN was from 13% narrower than the measured one to 30% wider, and more often wider."], "caution": "Some of these results are doubtful; see the notes after them.", "structure": {"cell": {"a": 5.496, "c": 14.283}, "sites": [["Ca", "4d", "1/3", "2/3", 0.0305], ["Ca", "4d", "1/3", "2/3", 0.3034], ["V", "4c", 0, 0, 0.1477], ["O", "6f", 0.2563, 0, 0.25], ["O", "12g", 0.0434, 0.3079, 0.9093]], "relaxed_in": "r²SCAN", "starting_structure": "a guess, made by putting other elements into a known structure and scaling its cell"}, "values": {"net_doping_per_cm3": [1e+18, 1e+19, 1e+20, 1e+21], "seebeck_coefficient_microvolt_per_K": {"300 K": [-804, -606, -407, -205], "600 K": [-846, -648, -449, -250], "900 K": [-879, -680, -482, -283]}, "seebeck_coefficient_with_scattering_by_density_of_states_microvolt_per_K": {"300 K": [-805, -606, -408, -209], "600 K": [-858, -660, -461, -263], "900 K": [-895, -697, -498, -300]}, "seebeck_coefficient_by_axis_microvolt_per_K": {"a": {"300 K": [-821, -623, -424, -222], "600 K": [-851, -652, -454, -253], "900 K": [-880, -682, -483, -284]}, "c": {"300 K": [-800, -602, -403, -201], "600 K": [-845, -647, -448, -249], "900 K": [-878, -680, -481, -283]}}, "conductivity_over_relaxation_time_1e18_per_ohm_m_s": {"300 K": [0.0021, 0.021, 0.21, 1.9], "600 K": [0.0013, 0.013, 0.12, 1.2], "900 K": [0.00092, 0.0091, 0.091, 0.88]}, "conductivity_over_relaxation_time_by_axis_1e18_per_ohm_m_s": {"a": {"300 K": [0.0006, 0.006, 0.06, 0.57], "600 K": [0.00039, 0.0039, 0.039, 0.37], "900 K": [0.00029, 0.0029, 0.029, 0.28]}, "c": {"300 K": [0.0051, 0.051, 0.51, 4.7], "600 K": [0.003, 0.03, 0.3, 2.8], "900 K": [0.0022, 0.022, 0.22, 2.1]}}, "fermi_level_above_the_conduction_band_bottom_eV": {"300 K": [-0.21, -0.15, -0.09, -0.02], "600 K": [-0.45, -0.33, -0.21, -0.08], "900 K": [-0.7, -0.52, -0.34, -0.16]}, "conductivity_mass_in_electron_masses": {"300 K": [13, 13, 14, 14], "600 K": [22, 22, 23, 24], "900 K": [31, 31, 31, 32]}, "seebeck_mass_in_electron_masses": {"300 K": [11, 11, 11, 10], "600 K": [7.7, 7.7, 7.6, 7.3], "900 K": [6.6, 6.6, 6.6, 6.4]}, "highest_power_factor_over_relaxation_time_1e10_W_per_m_K2_s": {"300 K": 8.2, "600 K": 7.4, "900 K": 7.0}, "doping_at_that_power_factor_per_cm3": {"300 K": 1e+21, "600 K": 1e+21, "900 K": 1e+21}, "seebeck_coefficient_at_that_power_factor_microvolt_per_K": {"300 K": -205, "600 K": -250, "900 K": -283}, "gap_of_these_bands_eV": 2.36}, "ground_state": {"method": "r²SCAN", "program": "dft", "energy_above_hull_meV_per_atom": 125, "magnetic_order": "none"}, "notes_on_the_results": {"notes": ["The electrons are so heavy that they may hop rather than move in bands, which the calculation assumes.", "The bands have a gap of 2.36 eV, against a gap of 2.36 eV without spin–orbit coupling.", "The sums count the calculated bands' states within 1.2 eV of the band edges, with BoltzTraP2's limit on the Fermi function's argument (fd._FD_XMAX) set to 60. For the second set, our script finds the mean squared velocity at each energy in bins of 0.005 meV, on up to eight randomly shifted k-meshes.", "BoltzTraP2 interpolated the bands from 255 k-points that symmetry leaves distinct, and misses further points near the edges by about 1 meV. The crystal's lattice planes lie up to 14.3 Å apart, so each k-point near a band edge was put on a line of 16 across the zone, at right angles to those planes. As a check, the sums were repeated with lines of half as many, and with a Fourier series that is smoother from one line to the next, each time with other random shifts. That changes the given tables of Seebeck coefficients and conductivities by 5% or less, with a coefficient's size taken as at least 86 μV/K and at most 500.", "The highest power factor is sought among the dopings of 10¹⁷ to 10²¹ per cm³ that give the coefficient the carriers' own sign, and leave the Fermi level within 0.5 eV of the gap. At 300, 600 and 900 K it is still rising at one of those limits."]}, "run_times": {"this_property": ["r²SCAN+SOC single point with band energies, 2 runs (30 atoms, 36 k-points): 26 s (bands at 19 k-points) and 35 s (bands at 40 k-points) on 16 vCPUs (AMD EPYC).", "r²SCAN+SOC single point with band energies, 2 runs (30 atoms, 36 k-points, bands at 121 k-points): 3.5 to 5.0 min each on 16 vCPUs (Intel Xeon).", "BoltzTraP2, band interpolation and Boltzmann transport, 3 runs (30 atoms, 27 bands): from 15 s (131 irreducible k-points) to 27 s (255 irreducible k-points) on 4 vCPUs (AMD EPYC), summing to 65 s.", "Together these used 2.6 vCPU-hours."]}}